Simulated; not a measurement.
{"subject": "Diffusion of one Mn adatom on Ni(100)", "series": ["Adatoms on Ni(100), in which the adatom changes", "Mn adatoms on metals' fcc (100) faces, in which the substrate's metal changes"], "substrate": "The cell has Ni₈₀ and one adatom, in 10.05 × 10.05 Å at 90°, and is 23.0 Å high. It was cut from the fcc crystal (a = 3.554 Å in RPBE), with close-packed rows along x, and its lowest 32 atoms are held. In RPBE the slab's moments of over 0.3 μB are all parallel. The clean slab was relaxed in each semilocal method, also from one random shake, which found nothing lower by over 0.02 eV. No other reconstruction was tried, whatever the real face does.", "method": {"RPBE": "Plane-wave PAW in the DFT code, with a cutoff of 420 eV (the middle of a smooth one), 3 × 3 k-points centred on Γ, Gaussian smearing of 0.15 eV extrapolated to zero, and a dipole correction. Spin is collinear, with a free moment. Each site and saddle is converged to 0.03 eV/Å on DFT's own forces, and each saddle's DFT curvature along its path is negative or nearly zero, unless a doubt says otherwise. Forces had an SCF tolerance of 1e-6 eV an atom, which is looser than the default. Each energy had the default, and the program's search for lower electronic states. In a magnetic slab that search keeps the order of the slab's moments.", "r²SCAN+rVV10": "Converged in the same way at its own lattice constant (-2.5%), with a cutoff of 510 eV. Its points began at RPBE's, and it had no search of its own for other sites or paths.", "search": "The learned potential PET-OMat-S v1.0.0, corrected to this case's 11 RPBE points, proposed the structures. From 5 unlike places it found 1 site and traced 1 path between sites, and 2 exchanges with one surface atom, of which DFT followed the lowest if it came within about 0.6 eV of the hops. Every energy here is DFT's, but which sites a saddle joins, and the stability of each point in other directions, rest on that corrected potential. An exchange that DFT didn't follow can still end far below the adatom's lowest site.", "left_out": "The energies have no zero-point or thermal part, and no spin–orbit coupling. The cell is neutral, and the surface has no defects but those named."}, "known_errors": ["Against 87 measured barriers on flat faces, mostly of metals, r²SCAN+rVV10's median error is 26% (0.08 eV), more often too high than too low, which misses our mark of 20%. Between cases that share an adatom or a substrate and differ by over 0.1 eV, it has the right order in 169 of 186 pairs, with a mean error of 47% of the mean difference. The measurements have errors too, and those of different laboratories sometimes differ severalfold. On the 67 that all three have, the median errors are 25% in r²SCAN+rVV10, 26% in PBEsol and 19% in RPBE.", "Against 26 measured adsorption energies of metal atoms, nearly all on metals, r²SCAN+rVV10's median error is 26% (0.53 eV; always guessing the measured median gives 15%), and it binds too strongly in 21. That misses our mark of 10%.", "A harder search from other starts, begun on another potential, was made for 24 random cases of this sort. It changed none of 31 barriers by over 0.03 eV, and 2 more had a value in only one of the searches. Rearranged structures are only met by chance, and it met one over 0.1 eV below the usual search's lowest in 1 of those cases. In one its lowest site was 1.6 eV (20%) higher.", "In 15 random cases on flat metals, two more layers with a finer k-mesh and more vacuum changed barriers by a mean of 0.01 eV (2% of their mean size) and at most 0.03 eV, and adsorption energies by a mean of 0.04 eV (1% or less of their mean size) and at most 0.14 eV. In 1 case the larger cell gave no barrier. In one more the two cells' lowest sites were unlike structures, 2.8 eV apart.", "In 11 random cases on flat metals, a wider cell changed barriers by a mean of 0.01 eV (3% of their mean size) and at most 0.07 eV, and adsorption energies by a mean of 0.04 eV (1% of their mean size) and at most 0.11 eV. In one more the two cells' lowest sites were unlike structures, 1.1 eV apart."], "meanings": "An adsorption energy is from the clean slab and the free atom, and is negative where the atom binds. A barrier for hopping is the highest saddle on the lowest route that was found from the adatom's lowest site to a copy of it, less that site's energy. A structure counts as rearranged, and not as a site, if an atom of the slab has left its place, or if the adatom lies over 2 Å below where it would touch the slab from above (by covalent radii).", "energies_eV": {"barrier for hopping, in the easiest direction": {"RPBE": 0.463, "r²SCAN+rVV10": 0.51}, "adsorption energy": {"RPBE": -3.126, "r²SCAN+rVV10": -3.809}}, "rates_per_second": {"about": "At 25, 100, 250 and 400 °C, for crossing one copy of that saddle from the site that its barrier counts from, by transition-state theory with no tunnelling or recrossing. Every method takes RPBE's prefactors, which treat the adatom alone, on a held slab, as a quantum harmonic oscillator. The prefactors haven't been checked against measurements, and an error of 0.1 eV in a barrier changes a rate 49-fold at 25 °C and 5.6-fold at 400 °C.", "hopping, in the easiest direction": {"prefactor": "3.1e12, 3.1e12, 3.1e12, 3.1e12 (from vibrations of 3.3, 3.3 and 5.3 THz at the site, and 3.2 and 5.8 THz across the saddle)", "RPBE": "4.6e4, 1.7e6, 1.1e8, 1.1e9", "r²SCAN+rVV10": "7.5e3, 4.0e5, 3.8e7, 4.7e8"}}, "routes_in_RPBE": {"barrier for hopping, in the easiest direction": "Routes of this height span the whole plane. On the corrected potential one of them has 1 move, of 2.5 Å, and advances by (0.0, 2.5) Å."}, "sites_and_saddles_in_RPBE": {"lowest site": {"place": "a fourfold hollow", "nearest_neighbours_A": "4 Ni at 2.47", "height_over_the_clean_slab's_outermost_atom_A": 1.72, "most_displaced_atom_of_the_slab": "Ni, by 0.02 Å", "adatom's_Bader_charge_e": 0.49, "adatom's_Hirshfeld_moment_muB_along_the_top_layer's": 4.24, "change_in_the_work_function_eV": -0.5, "atoms_around_the_adatom_A": "Mn 0.00 0.00 0.00; Ni -1.26 -1.26 -1.70; Ni -1.26 1.27 -1.70; Ni 1.27 -1.26 -1.70; Ni 1.27 1.27 -1.70; Ni 0.01 0.00 -3.42"}, "saddle of the hop": {"energy_over_the_lowest_site_eV": 0.463, "place": "a bridge", "nearest_neighbours_A": "2 Ni at 2.34", "height_over_the_clean_slab's_outermost_atom_A": 1.89, "most_displaced_atom_of_the_slab": "Ni, by 0.07 Å", "adatom's_Bader_charge_e": 0.49, "adatom's_Hirshfeld_moment_muB_along_the_top_layer's": 4.44, "change_in_the_work_function_eV": -0.6, "adatom's_rough_share_of_the_motion_along_the_path": 0.96, "atoms_around_the_adatom_A": "Mn 0.00 0.00 0.00; Ni -1.29 0.00 -1.95; Ni 1.29 0.00 -1.95; Ni -1.25 2.48 -1.85; Ni -1.25 -2.48 -1.86; Ni 1.25 -2.48 -1.86; Ni 1.25 2.48 -1.86; Ni 0.00 -1.27 -3.63; Ni 0.00 1.27 -3.63"}}, "clean_surface": {"work_function_eV": {"RPBE": 4.72, "r²SCAN+rVV10": 5.06}, "top_layer's_d_band_centre_from_the_Fermi_level_eV": {"RPBE": {"Ni": -1.35}}, "largest_Hirshfeld_moment_of_an_atom_muB": {"RPBE": 0.75, "r²SCAN+rVV10": 0.79}}, "free_atom": {"moment_muB": {"RPBE": 5.0, "r²SCAN+rVV10": 5.0}}, "run_times": ["r²SCAN+rVV10 relaxation of a bulk metal in the DFT code (1 atoms): 9 s on 8 vCPUs (AMD EPYC).", "r²SCAN+rVV10 relaxation of a clean slab (80 atoms): 512 s on 16 vCPUs (AMD EPYC).", "RPBE relaxation of a bulk metal in the DFT code (1 atoms): 8 s on 8 vCPUs (AMD EPYC).", "RPBE relaxation of a clean slab, 2 runs (80 atoms): 27 to 224 s each on 16 vCPUs (AMD EPYC).", "search for sites and paths on the learned potential PET-OMat-S v1.0.0 (81 atoms): 95 s on 8 vCPUs (AMD EPYC).", "RPBE single points that steer the search in the DFT code, 3 runs (81 atoms): 18 to 21 s each on one H100.", "search for sites and paths on the learned potential PET-OMat-S v1.0.0, corrected to the DFT points so far, 2 runs (81 atoms): 108 to 149 s each on 8 vCPUs (AMD EPYC, Intel Xeon).", "RPBE points that settle a minimum, and its search for lower states, in the DFT code (81 atoms): 49 s on one H100.", "RPBE points that settle a saddle, and its search for lower states, in the DFT code (81 atoms): 32 s on one H100.", "RPBE single point of a clean slab, with the search for lower states, in the DFT code (80 atoms): 217 s on 16 vCPUs (AMD EPYC).", "RPBE states of a free atom in the DFT code (1 atoms): 13 s on 8 vCPUs (AMD EPYC).", "RPBE single points for the adatom's vibrations in the DFT code, 2 runs (81 atoms): 34 to 44 s each on one H100.", "r²SCAN+rVV10 single point of a clean slab, with the search for lower states, in the DFT code (80 atoms): 424 s on 16 vCPUs (AMD EPYC).", "r²SCAN+rVV10 states of a free atom in the DFT code (1 atoms): 39 s on 8 vCPUs (AMD EPYC).", "r²SCAN+rVV10 points that settle a minimum, and its search for lower states, in the DFT code (81 atoms): 69 s on one H100.", "r²SCAN+rVV10 points that settle a saddle, and its search for lower states, in the DFT code (81 atoms): 60 s on one H100."]}